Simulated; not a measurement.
{"step": "Ta(CH3)2Cl* → Ta(CH3)2* + Cl*", "face": "Al₃Ta(110)", "about": "Part of a network of reactions for the thermal atomic layer deposition of Al3Ta on itself. The slab was cut from the crystal at rev-vdW-DF2's lattice (a = 3.846, c = 8.550 Å), and is 8.1 Å thick, with its lowest 57% of atoms held and Al outermost. In rev-vdW-DF2 it had the lowest surface energy of 23 endings of 9 low-index faces that aren't polar, each in its smallest cell, at chemical potentials midway between those of the film's equilibria with its two neighbouring solids. In rev-vdW-DF2's tests of this slab with Cl, CO and an adatom, a finer k-mesh than the energies' moved an energy of adsorption by up to 0.01 eV (0.7%), a wider cell (where the site was the same) by 0.01 eV (0.6%), and more held layers by 0.04 eV (2.3%), where the percentages are of those energies' mean size.", "method": "Plane-wave PAW DFT in our DFT code. rev-vdW-DF2 made the structures and vibrations, from starts that learned potentials proposed, and r²SCAN+rVV10, optB88-vdW and RPBE are single points on those structures. optB88-vdW is close kin to rev-vdW-DF2, so their agreement shows little, and RPBE has no dispersion, so it binds large fragments too weakly. A star marks what is adsorbed. Each fragment is alone in its cell on a clean face, where a film that grows is crowded and rough. Energies are electronic, with no zero-point energy unless they say so. The slab is Al66Ta18, with its lowest 48 atoms held, in a cell of 1.40 nm² by 25 Å, with a dipole correction. Its k-mesh is 2×2 shifted for structures and 3×3 for energies, which are extrapolated from a Gaussian smearing of 0.2 eV. Each energy had a search for lower electronic states. rev-vdW-DF2's also tested for a magnet, and the other methods have spin only where it found one. Wavenumbers are with the slab held still, so by the reduced mass the stretch of a bond to one of its atoms is too low, by up to about half where that atom is much the lighter. Reactants and products are each at their lowest found, and apart, from runs that aren't among those timed here. Atoms count as bonded within 1.22 times the sum of their covalent radii plus 0.1 Å, and hollows of different stacking aren't told apart.", "search": "The learned potential PET-MAD began 18 scans and 40 guesses with the bonds half made, and refined the lowest, which it also tried at 24 other places. Another learned potential climbed from 32 copies of the lowest tops. DFT tried 4 of the lowest paths, and a lower one may exist. Moves between sites and conformers are taken to be faster than the step. One calculator jumped between all these structures, which is the likely cause of any warning on its trajectory's energy.", "known_errors": ["Against 15 barriers of small molecules on Ru, Rh, Ir and NiAl, derived from measurements (three are those of functionals that match molecular beams, one of them RPBE), the mean absolute error was 0.41 eV (46% of the mean size) in rev-vdW-DF2, 0.50 (55%) in r²SCAN+rVV10, 0.35 (39%) in optB88-vdW and 0.16 (18%) in RPBE. On average rev-vdW-DF2 put the 7 from the gas 0.56 eV (77%) too low, the 5 splittings on the surface 0.29 eV (31%) too low and the 3 recombinations 0.28 eV (22%) too high. In rev-vdW-DF2, 29 differences between them of over 0.2 eV (0.87 on average) were 58% off, and 86% had the right sign. So rev-vdW-DF2 missed our pass mark (0.2 eV and 25%, with differences under 50% off and 85% right in sign). RPBE met it. Trends between faces are barely tested. No measured case had a halogen, a precursor or a large ligand, or was on Mo or a silicide.", "In all 26 whole reactions that were checked against tabulated enthalpies (of metal halides, carbonyls and RuO₄), all four methods put the way from the gaseous precursor to the film too far uphill, by a mean 1.6 to 1.9 eV a molecule (47% to 57% of the mean size). Their spread doesn't show this error, and how it's shared among the steps is unknown.", "A random 162 steps were searched again on PET-MAD alone, about three times as hard and from another seed. In rev-vdW-DF2 its top was over 0.1 eV lower (about 14% of a typical barrier) in 24, and that much higher in 11. Only 10 of the lower ones were converged saddles that lead to the products, and those were at most 0.5 eV lower.", "As a test of the program alone, VASP made r²SCAN+rVV10 single points on the same structures for 1099 steps of smaller fragments without spin. Its barriers differed from our DFT code's by a mean 0.004 eV (0.6% of their mean size), and by at most 0.03."], "outcome": "The top is a saddle that was converged on DFT's forces, with a negative curvature along its mode. DFT relaxations from its two sides gave the structures before and after it. Those could stop at 0.05 eV/Å, so either may be a shelf and no true minimum.", "top_above_the_reactants_eV": {"rev-vdW-DF2": 0.52, "r²SCAN+rVV10": 0.58, "optB88-vdW": 0.51, "RPBE": 0.41, "range": "0.17 eV, 34% of their mean size (0.07 eV without RPBE)"}, "reaction_energy_eV": {"rev-vdW-DF2": 0.26, "r²SCAN+rVV10": 0.37, "optB88-vdW": 0.2, "RPBE": -0.02, "range": "0.39 eV, 184% of their mean size (0.17 eV without RPBE)", "signs": "too near zero to tell"}, "rates": {"about": "By transition-state theory, at kT/h over the highest in free energy of the top and the two sides, with no tunnelling, diffusion or count of equivalent paths. Where two fragments meet, a constant is per site, and is to be multiplied by both coverages. The adsorbate's atoms vibrate harmonically on a rigid slab, with imaginary modes and those under 50 cm⁻¹ raised to that, which understates the entropy of what is loosely bound.", "°C": [200, 300, 400], "forward": {"rev-vdW-DF2_zero_point_change_to_the_top_eV": -0.05, "rev-vdW-DF2_prefactor_over_the_top_at_300_°C_per_s": "9.3e+12", "log10_rate_constant_per_s": {"rev-vdW-DF2": [7.8, 8.8, 9.4], "r²SCAN+rVV10": [7.3, 8.3, 9.0], "optB88-vdW": [8.0, 8.9, 9.6], "RPBE": [9.0, 9.8, 10.3], "range": [1.7, 1.5, 1.3], "range_without_RPBE": [0.7, 0.6, 0.6]}}, "backward": {"rev-vdW-DF2_zero_point_change_to_the_top_eV": 0.0, "rev-vdW-DF2_prefactor_over_the_top_at_300_°C_per_s": "7.6e+11", "log10_rate_constant_per_s": {"rev-vdW-DF2": [9.1, 9.6, 9.9], "r²SCAN+rVV10": [9.7, 10.0, 10.3], "optB88-vdW": [8.7, 9.2, 9.6], "RPBE": [7.3, 8.1, 8.6], "range": [2.4, 1.9, 1.7], "range_without_RPBE": [1.0, 0.8, 0.7]}}}, "in_rev-vdW-DF2": {"apart": {"Ta(CH3)2Cl*": "Ta to 4 Al and 1 Ta; C to 1 Al (×2); Cl to 1 Al", "Ta(CH3)2*": "Ta to 4 Al and 1 Ta", "Cl*": "Cl to 2 Al"}, "along_the_path": {"before": {"eV_against_the_top_on_the_structures_mesh": -0.51, "parting_Ta1–Cl10_Å": 2.55, "bonded": "Ta to 4 Al and 1 Ta; C to 1 Al (×2); Cl to 1 Al"}, "top": {"eV_against_the_top_on_the_structures_mesh": 0.0, "parting_Ta1–Cl10_Å": 4.07, "bonded": "Ta to 5 Al and 1 Ta; C to 1 Al (×2); Cl to 2 Al"}, "after": {"eV_against_the_top_on_the_structures_mesh": -0.07, "parting_Ta1–Cl10_Å": 4.97, "bonded": "Ta to 4 Al and 1 Ta; C to 1 Al (×2); Cl to 1 Al"}}, "at_the_top": {"bonds_to_the_slab_Å": {"Ta1–Ta(s)": [2.6], "Ta1–Al(s)": [2.65, 2.8, 2.84, 3.09, 3.35], "C2–Al(s)": [2.3], "C6–Al(s)": [2.35], "Cl10–Al(s)": [2.31, 2.82]}, "own_bonds_Å": {"Ta1–C2": 2.27, "Ta1–C6": 2.21}, "bader_charge_e": -1.81, "bader_charges_e": {"Ta1": 0.31, "C2": -0.71, "C6": -0.7, "Cl10": -0.85}, "work_function_eV": {"clean": 4.01, "with_it": 3.83}, "d_band_centre_of_the_bonded_atoms_when_clean_eV": 0.47, "largest_move_of_a_slab_atom_Å": 0.24, "wavenumbers_cm-1": "35i 66 72 99 112 127 141 167 197 218 233 258 356 397 506 517 539 542 1159 1179 1332 1348 1366 1368 2794 2817 2892 2902 2928 2954", "structure_Å": "Ta1 0.00 0.00 1.27; C2 1.10 -1.68 2.32; H3 0.26 -1.69 3.05; H4 1.94 -1.10 2.75; H5 1.45 -2.73 2.34; C6 -1.54 1.19 2.32; H7 -2.14 0.32 2.67; H8 -0.75 1.43 3.07; H9 -2.23 2.04 2.35; Cl10 -3.37 -2.07 2.22; Ta(s) -0.30 -0.19 -1.30; Al(s) 2.44 -0.15 -1.03; Al(s) 1.13 -2.33 0.12; Al(s) -1.61 1.97 0.10; Al(s) -1.63 -2.31 0.01; Al(s) 1.19 2.10 0.17; Al(s) -4.35 -2.29 0.14"}}, "run_times": ["a search for a fragment's poses with the learned potential PET-MAD (94 atoms): 779 s on 16 vCPUs (AMD EPYC).", "a search for a step's saddles with the learned potential PET-MAD (94 atoms): 1,271 s on 16 vCPUs (Intel Xeon).", "rev-vdW-DF2 search for a saddle and its ends in our DFT code, with the learned potential PET-MAD choosing the steps, 2 runs (94 atoms): 555 to 729 s each on 16 vCPUs (AMD EPYC).", "rev-vdW-DF2 relaxation of a slab in our DFT code (84 atoms): 35 s on 16 vCPUs (AMD EPYC).", "rev-vdW-DF2 single point on a slab in our DFT code, with a search for lower electronic states, 3 runs (84 to 94 atoms): 18 to 241 s each on 16 vCPUs (AMD EPYC).", "r²SCAN+rVV10 single point on a slab in our DFT code, with a search for lower electronic states, 2 runs (84 to 94 atoms): 126 to 137 s each on 16 vCPUs (AMD EPYC).", "optB88-vdW single point on a slab in our DFT code, with a search for lower electronic states, 2 runs (84 to 94 atoms): 29 to 76 s each on 16 vCPUs (AMD EPYC, Intel Xeon).", "RPBE single point on a slab in our DFT code, with a search for lower electronic states, 2 runs (84 to 94 atoms): 28 to 40 s each on 16 vCPUs (AMD EPYC).", "searches for saddles and their ends with a learned potential, and not DFT (94 atoms): 7 s on one shared H100.", "rev-vdW-DF2 force constants of an adsorbate by finite differences in our DFT code, 2 runs (94 atoms): 542 to 1,927 s each on 16 vCPUs (AMD EPYC, Intel Xeon)."]}